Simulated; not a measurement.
{"series": "RhCl(CO)2* + O* → RhCl(CO)* + CO2* on Rh(211)", "what_changes": "the layer that covers the face", "about": "These values are gathered from the members' own records, and the series may have further members that aren't given here. A pair of members is compared in the methods that have both. The methods disagree on it if two put it in opposite orders, each by more than any stated margin, and it's otherwise too close to tell if one is within that margin. Signs are counted likewise. A percentage is null where the mean size is within the margin. Agreement between methods doesn't show that they're right.", "quantities": [{"quantity": "the top above the reactants, in eV", "methods_and_checks": ["Plane-wave PAW DFT. rev-vdW-DF2 made the structures and vibrations, from starts that learned potentials proposed, and r²SCAN+rVV10, optB88-vdW and RPBE are single points on those structures. optB88-vdW is close kin to rev-vdW-DF2, so their agreement shows little. RPBE has no dispersion, so it binds large fragments too weakly, to the slab and to each other. A star marks what is adsorbed. Energies are electronic, with no zero-point energy unless they say so. PET-MAD ran with D3 dispersion. A covered cell keeps its whole layer, and no barrier to getting through that is counted. Against 15 barriers of small molecules on Ru, Rh, Ir and NiAl, derived from measurements (three are those of functionals that match molecular beams, one of them RPBE), the mean absolute error was 0.41 eV (46% of the mean size) in rev-vdW-DF2, 0.50 (55%) in r²SCAN+rVV10, 0.35 (39%) in optB88-vdW and 0.16 (18%) in RPBE. On average rev-vdW-DF2 put the 7 from the gas 0.56 eV (77%) too low, the 5 splittings on the surface 0.29 eV (31%) too low and the 3 recombinations 0.28 eV (22%) too high. In rev-vdW-DF2, 29 differences between them of over 0.2 eV (0.87 on average) were 58% off, and 86% had the right sign. So rev-vdW-DF2 missed our pass mark (0.2 eV and 25%, with differences under 50% off and 85% right in sign). RPBE met it. Trends between faces are barely tested. No measured case had a halogen, a precursor or a large ligand, or was on Mo or a silicide. That check is of clean faces. Among spectators only two values were checked, water's binding among O on Ru and CO's barrier to burning among O on Rh (with 0.44 of a layer, against the measured 0.5), and the mean absolute error was 0.18 eV (20% of the mean size) in rev-vdW-DF2, 0.33 (37%) in r²SCAN+rVV10, 0.18 (21%) in optB88-vdW and 0.27 (30%) in RPBE. These are too few for a pass."], "members": [{"member": "none", "rev-vdW-DF2": 1.18, "r²SCAN+rVV10": 1.24, "optB88-vdW": 1.16, "RPBE": 1.25}, {"member": "O*, 8 in the cell, or 7.5 a nm²", "note": "Its own record lists doubts. ", "rev-vdW-DF2": 1.7, "r²SCAN+rVV10": 1.76, "optB88-vdW": 1.73, "RPBE": 1.87}], "agreement": {"margin": 0.05, "all methods but RPBE": {"on_each_member's_sign": {"agree": 2, "disagree": 0}, "on_each_pair's_order": {"agree": 1, "disagree": 0}}, "all methods": {"on_each_member's_sign": {"agree": 2, "disagree": 0}, "on_each_pair's_order": {"agree": 1, "disagree": 0}}, "r²SCAN+rVV10 against rev-vdW-DF2": {"on_each_member's_sign": {"agree": 2, "disagree": 0}, "on_each_pair's_order": {"agree": 1, "disagree": 0}, "mean_difference": 0.06, "mean_absolute_difference_as_percent_of_the_mean_size": 4.2, "mean_absolute_difference_in_changes_between_members_as_percent_of_their_mean_size": 0.0}, "optB88-vdW against rev-vdW-DF2": {"on_each_member's_sign": {"agree": 2, "disagree": 0}, "on_each_pair's_order": {"agree": 1, "disagree": 0}, "mean_difference": 0.005, "mean_absolute_difference_as_percent_of_the_mean_size": 1.7, "mean_absolute_difference_in_changes_between_members_as_percent_of_their_mean_size": 9.6}, "RPBE against rev-vdW-DF2": {"on_each_member's_sign": {"agree": 2, "disagree": 0}, "on_each_pair's_order": {"agree": 1, "disagree": 0}, "mean_difference": 0.12, "mean_absolute_difference_as_percent_of_the_mean_size": 8.3, "mean_absolute_difference_in_changes_between_members_as_percent_of_their_mean_size": 19.2}}}]}